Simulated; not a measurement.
{"formula": "AgBiOS", "space_group": "P4/nmm", "property": "spin–orbit splittings at the band edges", "method": {"name": "r²SCAN with spin–orbit coupling", "program": "dft", "known_error": "In our tests on 11 semiconductors with no atom heavier than tellurium, r²SCAN's split-off energies were typically 5% under the measured ones (in Carrier and Wei, arXiv:cond-mat/0403409), while its gaps are usually too narrow, and its spin splittings have had only one test against measurement (Sakano et al., arXiv:1205.3005)."}, "notes": ["The bands, and so the gap, were made self-consistent with spin–orbit coupling, with no atom moved.", "The crystal has an inversion, which with time reversal keeps every level twofold, so no band's spins are split.", "Coordinates of k are in the reciprocal axes of the conventional cell.", "The remaining notes are on the crystal's structure and ground state.", "r²SCAN puts Cu's and Ag's filled d levels too high, so such a compound's gap is typically 0.6 to 1.1 eV too narrow, and can close.", "With spin–orbit coupling a gap in r²SCAN is usually too narrow, so it needn't be nearer the real one than the gap without."], "values": {"r²SCAN_gap_without_the_coupling_eV": 0.9, "r²SCAN_gap_with_the_coupling_eV": 0.68, "valence_top_at": "near k = (0.19, 0.19, 0)", "conduction_bottom_at": "Z", "valence_spin_splitting_meV": 0, "valence_spin_splitting_coefficient_α_eV_Å": 0, "conduction_spin_splitting_meV": 0, "conduction_spin_splitting_coefficient_α_eV_Å": 0}, "measured": ["Measured: band gap 1.5 eV (tetragonal ZrSiCuAs type, powder, diffuse reflectance UV-Vis)."], "structure": {"origin_choice": 2, "cell": {"a": 3.941, "c": 9.201}, "sites": [["Ag", "2a", 0.75, 0.25, 0], ["Bi", "2c", 0.25, 0.25, 0.3648], ["O", "2b", 0.75, 0.25, 0.5], ["S", "2c", 0.25, 0.25, 0.8015]], "relaxed_in": "r²SCAN", "starting_structure": "a calculated one, made by putting other elements into a structure from the Materials Project or the Crystallography Open Database and relaxing it with the learned potential PET-OMat"}, "ground_state": {"method": "r²SCAN", "program": "dft", "energy_above_hull_meV_per_atom": 11, "magnetic_order": "none"}, "notes_on_the_results": {"notes": ["Without the coupling, neither edge is a threefold level that lies clear of the other bands, so no split-off energy is given.", "The remaining notes are on the crystal's structure and ground state.", "The crystal lies 11 meV per atom above another structure of this formula, one from our own calculations in space group Pcca."]}, "run_times": {"this_property": ["r²SCAN+SOC single point with band energies (8 atoms, 100 k-points, with a search for the band edges over many further k-points): 14 s on 16 vCPUs (AMD EPYC)."]}}